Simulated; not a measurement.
{"formula": "Mg3VBr8", "space_group": "R-3m", "property": "magnetic ordering temperature, exchange couplings and magnons", "method": {"name": "r²SCAN+U+rVV10 (U = 1 eV on V) fit to collinear orders' energies, with a classical Monte Carlo", "program": "The DFT code and UppASD 6.0.2", "known_error": "On oxides and fluorides with a U it was mostly too low, and came within a quarter of the measured ordering temperature for 7 of 9 in our first test but only 1 of 11 in a second, where it gave 0.1 to 2 times the measured one, and it was far too high for a ferromagnetic iodide."}, "notes": ["These values belong to the calculated collinear order, which may well not be the real one, and another order would have others.", "The couplings are from the energies of collinear orders, with the relaxed crystal held. 6 runs were made, in cells of up to 24 atoms. The k-meshes have 18 to 25 points.", "The model leaves out anisotropy, which can hold a collinear order against a small gain.", "The Curie–Weiss temperature is much rougher than an ordering temperature, and can have the wrong sign where couplings compete.", "A coupling's neighbours are the number of such pairs that an atom of its first site has, on average.", "With the same couplings, quantum spins S would have mean-field and Curie–Weiss temperatures (S + 1)/S times as large as these classical ones.", "With a U the couplings and magnons may still be too strong. Classical spins order too low, which can hide that in the temperature.", "The remaining notes are on the crystal's structure and ground state.", "In our tests on five chlorides and bromides, the gap in r²SCAN with a U was up to 1.5 eV too narrow.", "r²SCAN+U+rVV10 can choose the wrong magnetic order, or give one to a crystal that really has none."], "caution": "Some of these results are doubtful; see the notes after them.", "values": {"neel_temperature_K": null, "mean_field_temperature_K": null, "curie_weiss_temperature_K": -6.8, "model_keeps_the_order": false, "magnon_bandwidth_meV": null, "mean_spins_with_what_they_induce_μB": {"V": 3.0}, "chief_couplings": [{"pair": "V–V", "distance_Å": 7.64, "neighbours": 6, "spins": "67% opposed", "J_meV": -0.25}, {"pair": "V–V", "distance_Å": 7.66, "neighbours": 6, "spins": "67% opposed", "J_meV": -0.05}]}, "structure": {"cell": {"a": 7.638, "c": 18.792}, "sites": [["Mg", "9d", 0.5, 0, 0.5], ["V", "3b", 0, 0, 0.5], ["Br", "6c", 0, 0, 0.2465], ["Br", "18h", 0.1658, 0.8342, 0.5796]], "relaxed_in": "r²SCAN+U+rVV10 (U = 1 eV on V)", "starting_structure": "a calculated one from the Alexandria database"}, "ground_state": {"method": "r²SCAN+U+rVV10", "program": "dft", "energy_above_hull_meV_per_atom": 0, "magnetic_order": "antiferromagnetic"}, "notes_on_the_results": {"notes": ["They are fitted to E = −Σ J e·e over pairs of unit vectors, so a positive J favours parallel spins. There are 2 couplings, out to 7.7 Å, which take in those of longer bonds. The fit misses the energies by 0.00 meV per spin, where those energies span 1.2 meV per spin.", "All of one atom's couplings add up to: V +0.59 meV. In such a sum each counts as positive where it favours this order. In the model, parallel spins lie 1.2 meV per spin above this order, with the structure held.", "Cooled in UppASD, the model ends in a spiral or canted state, 0.08 meV per spin below this order. That gain is 21.8% of the cooled state's energy. In that state the V–V pairs at 7.64 Å that are parallel in this order have a mean cosine of −0.50, and the V–V pairs at 7.64 Å that are opposed in this order have a mean cosine of −0.50.", "In a classical Monte Carlo (UppASD) the cooled state orders at 1.1 K, against 2.9 K in mean field. Since that state isn't the collinear order that was calculated, neither of its temperatures is given as a value. Many other orders have almost the same energy, and the order in which the simulated sample began may only be frozen in, so the Monte Carlo's figure is an upper bound.", "The remaining notes are on the crystal's structure and ground state.", "The spins lie 7.6 Å or more apart and hardly couple, so they would be paramagnetic at all but the lowest temperatures."]}, "run_times": {"this_property": ["r²SCAN+U+rVV10 single point, 6 runs (24 atoms, spin-polarised): from 9 s (18 k-points) to 18 s (25 k-points) on 16 vCPUs, summing to 80 s.", "UppASD, classical Heisenberg Monte Carlo temperature scan with the model's ground state (2 spins and 12 couplings per cell, supercells of some thousands of spins): 32 s on 16 vCPUs (AMD EPYC).", "Together these used 30 vCPU-minutes."]}}